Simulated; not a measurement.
{"material": "amorphous Y₀.₇Ta₀.₃O₁.₃₁N₀.₃₃ on monolayer MoS₂", "family": "amorphous insulators on monolayer channels", "design": {"channel": "MoS2", "host": "Y", "guest": "Ta", "share": 0.3, "nitrogen": 0.2}, "what": "one periodic stack of amorphous Y₀.₇Ta₀.₃O₁.₃₁N₀.₃₃ and monolayer MoS₂, with two interfaces", "formula": "Mo12Ta12Y28H8N14O55S24", "method": "A stack is periodic, with one perfect trigonal prismatic sheet of 12 formula units between the two faces of a film of the insulator. The film was melted and quenched alone by the learned potential PET-MAD, with every mass set to 25 u, and four hydrogens on each face, which extra anions balance (two H₂O in an oxide). Restraints kept it within 21 Å, the anions apart, and each hydrogen on an anion near its face. That potential, with D3's dispersion, laid the sheet on the film and set the stack's height. Then r²SCAN+rVV10 relaxed its atoms for up to about eight steps at Γ, and r²SCAN at one other k-point lined up the sheet and the film's middle by the potentials at their atoms. The insulator's edges are medians over 6 cells of the glass alone, which PET-MAD quenched and r²SCAN relaxed. They are from PBE0 with 1/ε∞ of exact exchange, in one snapshot of PET-MAD's zero-point and 300 K vibrations. The sheet is cut from the 2H crystal, as r²SCAN+rVV10 relaxes that. Its edges are the free sheet's in HSE06, each moved as spin–orbit coupling moves r²SCAN's. The code is our DFT code, but for the crystal, the spin–orbit shifts and the glass's ε∞, which are VASP's.", "check_against_measurements": {"summary": "This method failed its check, against 20 barriers for holes by photoemission on MoS₂ and WS₂ of one or more layers. A change of insulator was 1.31 eV off (root mean square), where 0.5 was allowed and predicting no change gives 1.28. The values were 1.0 eV off, and the worst, one each of TiO₂ and ZnO, 2.5 eV. Three changes of channel on silica were 0.95 eV off, against 0.57. Six conduction edges by internal photoemission were from 0.4 eV too low to 1.4 eV too high. These figures are from before hydrogen was tethered to the anions in the melt. The channel's gap, which the barrier for electrons subtracts, is unchecked, as are the density, the permittivity and the bonds.", "properties": {}}, "caveats": ["The barriers rest on the dipoles of the film's faces, which the potential and the assumed amount of hydrogen set, and the standard errors leave that out. The potential feels no long-range field, and nothing keeps a film unpolarised. So a stack's barriers are for the film's middle, between faces whose own can differ by 2 eV. An insulator that is grown on a sheet may meet it quite differently, and its screening of the sheet's gap isn't included.", "A stack has a gap if r²SCAN gives it over 0.3 eV at its one k-point. The others are averaged in, and the mean is unsound if they are the majority.", "By our own rule, a cell is partly crystallised if its cations' strongest Bragg peak is over half a perfect crystal's. Glassy ones have 0.15 to 0.4 of it, and some lie between.", "The hybrid's gaps of these glasses can miss those of real films by about 2 eV either way. Silica's is 9.9 eV against a measured 8.9 (Afanas'ev and Stesmans, 2000).", "The quick quench leaves defects in some films, such as molecules of water, or silicon with under four anions."], "this_stack": {"electron_barrier_ev": 2.921, "hole_barrier_ev": -0.09, "r2scan_gap_at_one_k_point_ev": 0.534}, "mean_of_all_stacks": {"electron_barrier_ev": 3.009, "hole_barrier_ev": -0.177, "percent_with_a_gap": 86.667}, "partly_crystallised": false, "strongest_bragg_peak_of_the_cations": 0.342, "closest_pair_across_without_hydrogen": {"atoms": "S–O", "angstrom": 2.85}, "hydrogens_on_no_anion": 0, "oxygens_with_two_or_more_hydrogens": 1, "quench_ps": 14.7, "structure_from_learned_potential": {"lattice_angstrom": [[11.0, 0.0, 0.0], [-5.5, 9.526, 0.0], [0.0, 0.0, 23.229]], "sites_fractional": [["Mo", 0.1665, 0.6679, 0.0718], ["S", 0.8366, 0.3366, 0.0051], ["S", 0.8342, 0.3369, 0.1389], ["Mo", 0.335, 0.0033, 0.0709], ["S", 0.999, 0.6657, 0.0055], ["S", 0.0008, 0.6684, 0.1392], ["Mo", 0.169, 0.1705, 0.0728], ["S", 0.8328, 0.8321, 0.0055], ["S", 0.8345, 0.8356, 0.139], ["Mo", 0.335, 0.5019, 0.0725], ["S", 0.0035, 0.1723, 0.0063], ["S", 0.0005, 0.1687, 0.1396], ["Mo", 0.5007, 0.8344, 0.0711], ["S", 0.1687, 0.502, 0.0055], ["S", 0.1699, 0.5044, 0.1401], ["Mo", 0.5012, 0.3355, 0.0721], ["S", 0.1675, 0.0043, 0.0058], ["S", 0.1678, 0.0015, 0.1375], ["Mo", 0.6673, 0.6676, 0.0724], ["S", 0.3348, 0.3358, 0.0055], ["S", 0.3358, 0.3361, 0.1395], ["Mo", 0.8362, 0.0017, 0.0714], ["S", 0.5009, 0.6671, 0.005], ["S", 0.5013, 0.6685, 0.139], ["Mo", 0.6687, 0.1704, 0.0713], ["S", 0.3334, 0.8347, 0.0044], ["S", 0.3326, 0.8365, 0.137], ["Mo", 0.8342, 0.502, 0.0722], ["S", 0.5022, 0.1709, 0.0041], ["S", 0.5013, 0.168, 0.1388], ["Mo", 0.0002, 0.8337, 0.0719], ["S", 0.6675, 0.5017, 0.0049], ["S", 0.6678, 0.5019, 0.1393], ["Mo", 0.0024, 0.3373, 0.0731], ["S", 0.6686, 0.0022, 0.0039], ["S", 0.6703, 0.0035, 0.1369], ["O", 0.6048, 0.9931, 0.3425], ["Ta", 0.2344, 0.6608, 0.7679], ["Y", 0.8751, 0.569, 0.5757], ["O", 0.8267, 0.3768, 0.5171], ["Y", 0.237, 0.5811, 0.2986], ["O", 0.6983, 0.5681, 0.8351], ["O", 0.9874, 0.9244, 0.6407], ["O", 0.0681, 0.304, 0.8587], ["N", 0.805, 0.2917, 0.3803], ["O", 0.4175, 0.8662, 0.5939], ["N", 0.0103, 0.4112, 0.2916], ["Ta", 0.2632, 0.896, 0.5393], ["O", 0.2069, 0.4614, 0.5379], ["Y", 0.2248, 0.6298, 0.5982], ["O", 0.0722, 0.5875, 0.4273], ["O", 0.4345, 0.6891, 0.7801], ["O", 0.8871, 0.036, 0.547], ["Ta", 0.4928, 0.3388, 0.3592], ["Y", 0.1901, 0.119, 0.6693], ["O", 0.5654, 0.5342, 0.3698], ["O", 0.2323, 0.0425, 0.2694], ["O", 0.6411, 0.4592, 0.5706], ["O", 0.76, 0.7791, 0.4258], ["Ta", 0.5668, 0.6164, 0.8043], ["O", 0.4935, 0.6516, 0.4827], ["Y", 0.2894, 0.1391, 0.4483], ["N", 0.5857, 0.9915, 0.7235], ["O", 0.5911, 0.6019, 0.7253], ["Y", 0.0188, 0.2679, 0.3676], ["O", 0.2946, 0.0368, 0.5999], ["O", 0.1692, 0.4623, 0.7722], ["O", 0.1137, 0.755, 0.5908], ["O", 0.6822, 0.8525, 0.6245], ["O", 0.9599, 0.0814, 0.7122], ["O", 0.0477, 0.6347, 0.7691], ["N", 0.7708, 0.1046, 0.843], ["O", 0.8379, 0.7122, 0.526], ["O", 0.8255, 0.4059, 0.8603], ["Y", 0.6155, 0.4318, 0.6763], ["O", 0.0106, 0.3361, 0.4578], ["Y", 0.5838, 0.107, 0.4156], ["O", 0.5055, 0.8656, 0.2449], ["O", 0.6305, 0.9628, 0.4608], ["Y", 0.5478, 0.9425, 0.8182], ["O", 0.3524, 0.7165, 0.3806], ["O", 0.348, 0.3016, 0.5186], ["N", 0.2204, 0.7749, 0.2955], ["O", 0.527, 0.2969, 0.4351], ["Ta", 0.2252, 0.3235, 0.807], ["N", 0.6963, 0.7882, 0.3034], ["O", 0.8346, 0.5846, 0.6647], ["O", 0.9488, 0.8179, 0.7795], ["Ta", 0.8668, 0.0071, 0.6292], ["Y", 0.6468, 0.5703, 0.4767], ["N", 0.0938, 0.8291, 0.8893], ["O", 0.4661, 0.1006, 0.8384], ["O", 0.3075, 0.8173, 0.8195], ["Ta", 0.7046, 0.1816, 0.6981], ["O", 0.1459, 0.9148, 0.4838], ["O", 0.2233, 0.4416, 0.3684], ["Y", 0.5957, 0.3258, 0.8349], ["O", 0.2279, 0.9714, 0.7229], ["Y", 0.258, 0.5496, 0.4482], ["Ta", 0.3003, 0.379, 0.583], ["N", 0.2978, 0.2312, 0.3572], ["Y", 0.4302, 0.0006, 0.2887], ["Y", 0.0149, 0.768, 0.6966], ["O", 0.1552, 0.1286, 0.8211], ["Y", 0.8966, 0.9789, 0.7972], ["O", 0.6765, 0.8125, 0.8256], ["O", 0.7294, 0.1891, 0.2508], ["O", 0.2871, 0.7516, 0.5036], ["O", 0.3633, 0.0149, 0.3841], ["O", 0.0732, 0.0873, 0.4189], ["O", 0.8825, 0.2994, 0.7503], ["Ta", 0.8179, 0.353, 0.2973], ["O", 0.4265, 0.0583, 0.502], ["Y", 0.5062, 0.737, 0.6859], ["O", 0.0212, 0.4564, 0.6189], ["Y", 0.5603, 0.84, 0.5341], ["Y", 0.0472, 0.3235, 0.6891], ["Y", 0.3948, 0.9697, 0.6702], ["O", 0.233, 0.2963, 0.7278], ["N", 0.415, 0.43, 0.8319], ["Ta", 0.896, 0.2892, 0.832], ["N", 0.8328, 0.1669, 0.6407], ["Y", 0.8035, 0.6809, 0.344], ["N", 0.9787, 0.0857, 0.3042], ["Y", 0.9225, 0.6472, 0.8378], ["Ta", 0.8906, 0.4339, 0.4392], ["N", 0.5814, 0.1985, 0.6466], ["Y", 0.2439, 0.9832, 0.819], ["Y", 0.1963, 0.7988, 0.3901], ["O", 0.9387, 0.001, 0.8963], ["O", 0.0306, 0.855, 0.3577], ["O", 0.6506, 0.3203, 0.7489], ["O", 0.3853, 0.5638, 0.6239], ["Y", 0.5816, 0.7985, 0.3875], ["Y", 0.5007, 0.2361, 0.5643], ["O", 0.7976, 0.5134, 0.2916], ["O", 0.3968, 0.3122, 0.6348], ["N", 0.2832, 0.7226, 0.6924], ["Ta", 0.1121, 0.0505, 0.3343], ["Y", 0.9683, 0.2874, 0.55], ["O", 0.5593, 0.2432, 0.3143], ["N", 0.1226, 0.2434, 0.6106], ["O", 0.804, 0.5426, 0.4244], ["Y", 0.7445, 0.9993, 0.2686], ["Y", 0.9309, 0.9083, 0.4802], ["H", 0.1412, 0.7729, 0.2721], ["H", 0.4766, 0.8313, 0.2065], ["H", 0.6205, 0.7171, 0.2764], ["H", 0.1928, 0.0209, 0.231], ["H", 0.0186, 0.0949, 0.901], ["H", 0.0511, 0.874, 0.9144], ["H", 0.1532, 0.8074, 0.9164], ["H", 0.8598, 0.0078, 0.9112]]}, "structure_after_r2scan": {"lattice_angstrom": [[11.0, 0.0, 0.0], [-5.5, 9.526, 0.0], [0.0, 0.0, 23.229]], "sites_fractional": [["Mo", 0.1206, 0.6868, 0.073], ["S", 0.7873, 0.3546, 0.0052], ["S", 0.7864, 0.3536, 0.1404], ["Mo", 0.2879, 0.0206, 0.0731], ["S", 0.9525, 0.6855, 0.0061], ["S", 0.9537, 0.6867, 0.1406], ["Mo", 0.12, 0.1873, 0.0728], ["S", 0.7874, 0.8528, 0.0051], ["S", 0.786, 0.8543, 0.1398], ["Mo", 0.2853, 0.5185, 0.0713], ["S", 0.9548, 0.1897, 0.0054], ["S", 0.9529, 0.1871, 0.1404], ["Mo", 0.455, 0.8536, 0.0715], ["S", 0.1188, 0.5204, 0.0049], ["S", 0.1213, 0.5203, 0.1403], ["Mo", 0.4532, 0.3537, 0.0726], ["S", 0.1218, 0.0208, 0.0065], ["S", 0.1197, 0.0202, 0.1398], ["Mo", 0.6206, 0.6863, 0.0719], ["S", 0.2862, 0.352, 0.0047], ["S", 0.2864, 0.3538, 0.1399], ["Mo", 0.7876, 0.0214, 0.0715], ["S", 0.4538, 0.6857, 0.0041], ["S", 0.4522, 0.6832, 0.1376], ["Mo", 0.6212, 0.1879, 0.0719], ["S", 0.288, 0.8539, 0.0061], ["S", 0.2893, 0.8539, 0.14], ["Mo", 0.7864, 0.5197, 0.0731], ["S", 0.4533, 0.1873, 0.0051], ["S", 0.4552, 0.1878, 0.1401], ["Mo", 0.9536, 0.8534, 0.0728], ["S", 0.6203, 0.5191, 0.0051], ["S", 0.6198, 0.5204, 0.1401], ["Mo", 0.9532, 0.3544, 0.0731], ["S", 0.6209, 0.0211, 0.0039], ["S", 0.6214, 0.0215, 0.1377], ["O", 0.6152, 0.974, 0.344], ["Ta", 0.2553, 0.6558, 0.7681], ["Y", 0.894, 0.5735, 0.5725], ["O", 0.8476, 0.3769, 0.5183], ["Y", 0.222, 0.5668, 0.3043], ["O", 0.7194, 0.5655, 0.8395], ["O", 0.013, 0.9274, 0.6436], ["O", 0.0922, 0.2876, 0.8626], ["N", 0.8097, 0.2746, 0.3823], ["O", 0.4361, 0.8594, 0.5863], ["N", 0.9951, 0.4091, 0.293], ["Ta", 0.2769, 0.8944, 0.5384], ["O", 0.2221, 0.4532, 0.5366], ["Y", 0.2455, 0.6275, 0.5939], ["O", 0.0827, 0.562, 0.4165], ["O", 0.438, 0.655, 0.7796], ["O", 0.8872, 0.022, 0.5467], ["Ta", 0.5274, 0.3416, 0.3549], ["Y", 0.2146, 0.1216, 0.6735], ["O", 0.5781, 0.5308, 0.3803], ["O", 0.2451, 0.0304, 0.2662], ["O", 0.6598, 0.4565, 0.5687], ["O", 0.7773, 0.7789, 0.4238], ["Ta", 0.5866, 0.6082, 0.8054], ["O", 0.5111, 0.6549, 0.4854], ["Y", 0.3124, 0.1417, 0.4443], ["N", 0.6001, 0.985, 0.723], ["O", 0.6162, 0.5947, 0.7271], ["Y", 0.019, 0.2516, 0.3683], ["O", 0.3155, 0.0357, 0.6005], ["O", 0.1597, 0.447, 0.781], ["O", 0.1343, 0.7574, 0.5959], ["O", 0.7092, 0.8501, 0.6315], ["O", 0.9865, 0.088, 0.7141], ["O", 0.0722, 0.6391, 0.7685], ["N", 0.8069, 0.1198, 0.8325], ["O", 0.8492, 0.7171, 0.5262], ["O", 0.8621, 0.4126, 0.8572], ["Y", 0.6374, 0.4285, 0.674], ["O", 0.0184, 0.3209, 0.4586], ["Y", 0.5897, 0.0939, 0.4156], ["O", 0.5127, 0.8676, 0.2421], ["O", 0.6445, 0.9548, 0.4614], ["Y", 0.5789, 0.9513, 0.8179], ["O", 0.358, 0.7064, 0.3818], ["O", 0.3673, 0.2989, 0.5172], ["N", 0.2172, 0.7644, 0.3], ["O", 0.5474, 0.2918, 0.4319], ["Ta", 0.2472, 0.3193, 0.8069], ["N", 0.6954, 0.7659, 0.3012], ["O", 0.8552, 0.5827, 0.6619], ["O", 0.9618, 0.8124, 0.7761], ["Ta", 0.8928, 0.008, 0.6305], ["Y", 0.6577, 0.5634, 0.4769], ["N", 0.1135, 0.8377, 0.8878], ["O", 0.492, 0.099, 0.8413], ["O", 0.3363, 0.8154, 0.8178], ["Ta", 0.7229, 0.177, 0.6981], ["O", 0.1591, 0.9183, 0.4843], ["O", 0.2234, 0.4223, 0.3672], ["Y", 0.6235, 0.324, 0.8345], ["O", 0.2541, 0.9676, 0.722], ["Y", 0.2683, 0.5366, 0.447], ["Ta", 0.3144, 0.3703, 0.5819], ["N", 0.3315, 0.2292, 0.3502], ["Y", 0.4252, 0.9778, 0.2943], ["Y", 0.0389, 0.7645, 0.6937], ["O", 0.1802, 0.1236, 0.8131], ["Y", 0.9194, 0.9787, 0.7962], ["O", 0.6889, 0.8085, 0.8237], ["O", 0.7391, 0.175, 0.2484], ["O", 0.2644, 0.7339, 0.5002], ["O", 0.3658, 0.9968, 0.3876], ["O", 0.0958, 0.0941, 0.4141], ["O", 0.9021, 0.3147, 0.7439], ["Ta", 0.7982, 0.3263, 0.2998], ["O", 0.4404, 0.0546, 0.5007], ["Y", 0.5236, 0.7206, 0.6867], ["O", 0.0428, 0.4548, 0.6171], ["Y", 0.6062, 0.8466, 0.5378], ["Y", 0.0675, 0.3288, 0.6873], ["Y", 0.4143, 0.9595, 0.6667], ["O", 0.2578, 0.3142, 0.7265], ["N", 0.4387, 0.4163, 0.832], ["Ta", 0.9382, 0.3059, 0.8245], ["N", 0.852, 0.1627, 0.6418], ["Y", 0.8111, 0.6757, 0.3466], ["N", 0.9929, 0.079, 0.3015], ["Y", 0.9441, 0.6516, 0.8358], ["Ta", 0.9022, 0.4213, 0.4387], ["N", 0.6027, 0.1938, 0.6453], ["Y", 0.2739, 0.9822, 0.8168], ["Y", 0.1952, 0.7867, 0.3973], ["O", 0.9724, 0.0253, 0.8955], ["O", 0.041, 0.8529, 0.3578], ["O", 0.6643, 0.3162, 0.7481], ["O", 0.4017, 0.5566, 0.6226], ["Y", 0.5867, 0.783, 0.391], ["Y", 0.5174, 0.2312, 0.5634], ["O", 0.729, 0.4619, 0.3029], ["O", 0.4159, 0.3097, 0.6341], ["N", 0.304, 0.7119, 0.692], ["Ta", 0.129, 0.0482, 0.3326], ["Y", 0.9815, 0.282, 0.5505], ["O", 0.5706, 0.2016, 0.3239], ["N", 0.1363, 0.2311, 0.6093], ["O", 0.8274, 0.5423, 0.4273], ["Y", 0.7463, 0.98, 0.2721], ["Y", 0.9476, 0.9099, 0.4778], ["H", 0.1382, 0.7704, 0.2796], ["H", 0.4664, 0.8019, 0.2114], ["H", 0.6144, 0.6855, 0.2791], ["H", 0.1889, 0.9821, 0.233], ["H", 0.0287, 0.1308, 0.8907], ["H", 0.0762, 0.8937, 0.909], ["H", 0.1676, 0.8155, 0.9175], ["H", 0.8852, 0.0101, 0.9119]]}, "definitions": "The barrier for holes is the channel's valence edge less the insulator's, and that for electrons is the insulator's conduction edge less the channel's. By our own rule, the glass's valence edge passes over one filled level for every 20 anions, which in oxides usually puts it 0.2 to 0.7 eV under the highest, and with nitrogen can put it further. Its conduction edge passes over up to as many empty levels that are spread over fewer than ten atoms.", "run_times": ["r²SCAN and HSE06 on the channel in our DFT code, 2 runs (3 to 12 atoms): 8 to 30 s each on 16 vCPUs (AMD EPYC, Intel Xeon).", "melt, quench and vibrations of the glass with PET-MAD, 6 runs (95 atoms): 1,697 to 2,143 s each on 4 vCPUs (AMD EPYC).", "r²SCAN relaxation of the glass in our DFT code, 6 runs (95 atoms): 144 to 539 s each on 16 vCPUs (AMD EPYC, Intel Xeon).", "levels of the glass in our DFT code, once with HSE06 and twice with dielectric-dependent PBE0, 6 runs (95 atoms): 181 to 455 s each on 16 vCPUs (AMD EPYC, Intel Xeon).", "melt and quench of the film with PET-MAD, 16 runs (117 atoms): 1,217 to 2,464 s each on 4 vCPUs (AMD EPYC).", "relaxation of the sheet on the film with PET-MAD and D3, 16 runs (153 atoms): 369 to 781 s each on 4 vCPUs (AMD EPYC).", "r²SCAN+rVV10 relaxation of the stack in our DFT code, 15 runs (153 atoms): 61 to 150 s each on 16 vCPUs (AMD EPYC, Intel Xeon).", "r²SCAN+rVV10 relaxation of the stack in our DFT code, with no result as it stopped with an error, 2 runs: 111 to 113 s each on 16 vCPUs (AMD EPYC)."]}